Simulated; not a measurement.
{"formula": "Mg2SiO4", "space_group": "Pnma", "property": "point defect", "of": {"defect": "Si on Mg's site", "site": ["Mg", "4c", 0.2232, 0.25, 0.4913]}, "method": {"name": "r²SCAN supercell at one k-point, searched from several starting structures in PBEsol, relaxed in VASP, given its energies by single points in our DFT code, corrected for its size, and set against HSE06's band edges", "program": "VASP 6.6.1 for the supercells' structures, with our DFT code for their energies, our DFT code for the band edges and the permittivity, and pydefect 0.10.1 for the correction", "known_error": "This sort of defect wasn't checked systematically, but donors' levels deeper than 0.1 eV were 0.4 eV from measured ones on average, and anion vacancies' 0.6 eV; formation energies were 0.5 eV off for Schottky and Frenkel pairs, nearly all in halides, and a like calculation of neutral oxygen vacancies was 0.8 eV off. All those tests but the oxygen vacancies' had VASP's energies for the supercells, and not our DFT code's. The cells weren't relaxed again in our DFT code, which would usually change the energies only slightly. A capture's relaxation and emission peak are more sensitive to that."}, "notes": ["The remaining notes are on the crystal's structure and ground state.", "The gap in r²SCAN is typically 20 to 30% too narrow, by our tests."], "caution": "Some of these results are doubtful; see the notes after them.", "values": {"host_band_gap_eV": 6.7, "stable_charges": [2, 0], "further_charges_may_be_stable": true, "transition_levels": [{"charges": "+2/0", "above_valence_band_eV": 4.99, "below_conduction_band_eV": 1.71}], "formation_energy_with_fermi_level_at_valence_band_top_eV": {"+2": -5.4, "+1": -0.24, "0": 4.58}, "formation_energy_with_fermi_level_in_mid_gap_eV": 1.3, "growth_for_these_energies": {"favours_the_defect": "most", "chemical_potentials_from_elements_at_0_K_eV": {"Si": 0.0, "Mg": -1.64}, "in_equilibrium_with": ["elemental Si", "solid MgSiO₃ from the Materials Project"]}, "opposite_growth": {"chemical_potentials_from_elements_at_0_K_eV": {"Si": -7.46, "Mg": -4.85}, "in_equilibrium_with": ["O₂ gas at 1000 K and 1 bar", "solid MgO from the Materials Project"], "adds_to_formation_energy_eV": 4.26}, "capture_of_a_carrier": {"charge_before": 0, "captures": "hole", "zero_phonon_line_eV": 4.83, "relaxation_energy_eV": 1.94, "mean_phonon_energy_meV": 66, "huang_rhys_factor": 29.3, "classical_barrier_to_nonradiative_capture_eV": 1.08, "emission_peak_if_radiative_eV": 2.89, "emission_width_at_300_K_eV": 0.91}}, "structure": {"cell": {"a": 10.184, "b": 5.974, "c": 4.752}, "sites": [["Mg", "4a", 0, 0, 0], ["Mg", "4c", 0.2232, 0.25, 0.4913], ["Si", "4c", 0.4062, 0.25, 0.9259], ["O", "4c", 0.0535, 0.25, 0.7221], ["O", "4c", 0.4085, 0.25, 0.2659], ["O", "8d", 0.163, 0.5326, 0.2764]], "relaxed_in": "r²SCAN", "starting_structure": "a measured one from the Crystallography Open Database"}, "ground_state": {"method": "r²SCAN", "program": "our DFT code", "energy_above_hull_meV_per_atom": 0, "magnetic_order": "none"}, "notes_on_the_results": {"notes": ["Charges from +2 to 0 were calculated, in a supercell of 112 atoms whose images lie 11.2 Å apart. There, at one mean-value k-point, away from Γ, VASP relaxed ten defect structures with PBEsol, and then, with r²SCAN, the best at each charge that the defect held. A relaxation stops, often at its first step in the second functional, once it is predicted to gain under 4 meV more in the first or 8 meV in the second, and that gain is counted. One that runs out of steps may have up to 50 meV left. The size correction (after Kumagai and Oba) uses a static permittivity of 6.7 to 7.2 by axis. Of two sites it is on the one that is lowest at a charge of +2, by 0.04 eV in PBEsol. Its other charges were started only there, and on another site its levels may differ.", "Aligned by the mean electrostatic potential, HSE06's valence-band top lies 0.86 eV below r²SCAN's, and its conduction-band bottom 0.19 eV above r²SCAN's, whose gap is 5.65 eV with the supercell's settings. Unless it is said below, a deep level stays put while those edges move, so its depth changes by that edge's shift.", "The formation energies and levels are from single points in our DFT code with r²SCAN, at the same k-point, on the structures that VASP relaxed: the perfect cell's and the defect's at charges of +2, +1 and 0. The elements' energies are our DFT code's too, as the chemical potentials are. The structures, the spins, the orbitals that decide which states count and the relaxation that follows a capture are VASP's. So are r²SCAN's own gap and band edges above, and the energy by which the perfect crystal traps a carrier, which therefore compares only roughly with the energies here.", "The level (+2/0) takes more than one electron at once (negative U), and there the charge +1 lies 0.16 eV higher.", "At a charge of +2, it has 6 O at 1.79 to 1.94 Å, where Mg had 6 O at 2.05 to 2.21 Å. At a charge of 0, it has 3 O at 1.88 to 2.08 Å, where Mg had 6 O at 2.05 to 2.21 Å (of which 3 O are now 2.50 to 2.68 Å away).", "At a charge of 0 the defect can capture a hole from the valence-band top, which frees 4.83 eV. The atoms then move, by 2.9 amu^½ Å in mass-weighted distance, and give 1.94 eV to phonons, so the emission peaks at 2.89 eV. Of that relaxation, 0.43 eV is the correction for the cell's size, mostly for the ions' polarisation beyond it. The motion and its forces are only those within the cell. By the forces that set off that motion, the phonons' mean energy is 66 meV, and so the Huang–Rhys factor is 29. That makes the band 0.84 eV wide at half its height in the cold, and 0.91 eV at 300 K. The two states' parabolas cross 1.1 eV up, which is the classical barrier to capture without light. Any error in HSE06's gap passes into these energies. This capture is at the level (+1/0), 4.83 eV above the valence-band top and 1.87 eV below the conduction-band bottom. That isn't among the levels above, since the state at a charge of +1 misses being stable by 0.16 eV where it comes nearest. In that state, with one unpaired electron and 52% of the atoms' spin on one Si, it has 3 O at 1.73 to 1.78 Å, where Mg had 6 O at 2.05 to 2.21 Å (of which 3 O are now 2.43 to 2.60 Å away), and lies 0.3 Å off the site. Stiff modes rule the phonons' mean energy, so the Huang–Rhys factor is a lower bound. The hole is taken from its band's edge, though by this method it first traps itself in this crystal, by 0.74 eV, which would lower the zero-phonon line by as much. In our tests in GaN, this method's emission peaks were 0.15 to 0.9 eV too low.", "No run was made at a negative charge, since the search stops where PBEsol shows no level of the defect's own for more electrons, so such a state isn't ruled out.", "O₂ is taken as no richer than at 1000 K and 1 bar, and all else is at 0 K. With the Fermi level less than 2.70 eV above the valence-band top its energy is below zero, so it would form until it had pushed the Fermi level back.", "Only the nearest neighbours are listed, so longer bonds may be left out. HSE06 often makes so wide a gap too narrow, by a few tenths of an eV or, in the widest, by over 2 eV, so levels may lie further from one edge or both than is given, and one just inside the true gap may be missed. The edges' error also passes into the formation energies of charged states, and of those with a shallow or localised carrier.", "The remaining notes are on the crystal's structure and ground state.", "Only estimates put some other structures of this formula higher, so one may still be lower. They rest partly on a stored DFT result in ABINIT's r²SCAN, shifted by a fit to the scale of our DFT code's r²SCAN, and partly on structures that a learned potential relaxed, and DFT didn't."]}, "run_times": {"this_property": ["Our DFT code, r²SCAN single point, 5 runs: from 11 s (28 atoms, 36 k-points) to 54 s (112 atoms, 1 k-point, spin-polarised, charged cell) on 4 vCPUs, summing to 3.0 min.", "Our DFT code, HSE06 single point (28 atoms, 16 k-points): 35 s on 16 vCPUs (AMD EPYC).", "Our DFT code, r²SCAN single point with band energies (28 atoms, 90 k-points, bands at 4 k-points): 19 s on 4 vCPUs (AMD EPYC).", "Our DFT code, r²SCAN DFPT Γ-point phonons, permittivity and Born charges with their ground state (28 atoms, 36 k-points, further k-points of its own for the field's response): 73 s on 16 vCPUs (Intel Xeon).", "pydefect, finite-size charge corrections, 9 runs: 2 to 3 s each on 4 vCPUs (AMD EPYC), summing to 25 s.", "Its runs, timed or not, include those on the perfect crystal, and any on an element, but not those behind its hull of competing phases."]}}